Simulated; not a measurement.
{"film": "amorphous InGaZnO₄ of low density (4.75 g/cm³)", "defect": "an oxygen vacancy", "method": "Plane-wave PAW DFT in VASP 6.6.1, with the potentials In_d, Ga_d_GW, Zn, O and H, at 450 eV, in a periodic amorphous cell of about 72 metal atoms, made self-consistent at the one k-point (¼, ¼, ¼). Each run begins with a rough one in PBEsol, which in a charged cell gives a BRMIX warning, as it starts from neutral atoms. Every run is a single point at a structure that r²SCAN relaxed in our DFT code, in a cell that a learned potential had quenched. A defect's structure is a minimum from a search about one site. It needn't be the lowest there, nor its charge the stable one. The cell has one defect for about 100 O, and a uniform background cancels any charge. Its O are matched to the perfect film's by the least movement, which also names any vacant site, and a distance from the defect is from the nearest of that site and its H. r²SCAN and LAK are meta-GGAs, and HSE06 is a screened hybrid. A quadrupole coupling, as NMR sees it, is C_Q = eQV_zz/h, where V_zz is the largest principal value in size of the electric field gradient at the nucleus, with the atoms at rest and no spin. η is that tensor's asymmetry, from 0 to 1, and near 1 the sign of C_Q means little. Q is 2.85783 for ²H, −25.58 for ¹⁷O, 772 for ¹¹⁵In, 107 for ⁷¹Ga and 122 for ⁶⁷Zn, in mb (Pyykkö, Mol. Phys. 116, 1328, 2018), the last good to 8%. The cores are frozen, so their polarisation is left out. The atoms described are any H, any hydroxyl's O, the nearest metal to any H on metal and, where electrons are trapped, the nearby metal or pair of metals whose spheres gain most s electrons in r²SCAN. Beside an H, those must also match the metals that hold the electrons in our DFT code. If that leaves no O or no metal, the most changed one is added, which is that within 4 Å whose 1s level the defect moves most, up or down. In, Ga and Zn count as bonded to O within 2.65, 2.35 and 2.5 Å, and to H within 2.45, 2.2 and 2.25, and H to O within 1.3.", "film's_making": "The film is modelled by 8 cubic, periodic and stoichiometric cells of 168 atoms, with no surface and no hydrogen of their own. A learned potential cooled each from a melt, at 10 K/ps from 1,900 to 700 K, in a swollen box that it then released, which left it less dense, with wider voids. r²SCAN relaxed the cells to zero pressure, though a cube keeps a shear stress of about 1 GPa, and aged them: it put a vacancy (neutral, and +2) or a proton at each O, or a hydride beside each metal atom, relaxed, undid that and relaxed again, and kept any form that was over 0.04 eV lower with no O–O or metal–metal bond. A wider search can still find lower ones. A sputtered or ALD film isn't made so, and its structure may differ.", "known_errors": "Against PySCF's r²SCAN with all electrons in 11 small molecules, the gradients at In, Ga and Zn were on average 10 to 12% too small with the usual potentials, and 2 to 4% with semicore ones, which free the next s and p shells. With either they were about 4% too small at O, and 3% too large at H. In four cells of amorphous InGaZnO₄, semicore potentials raised In's by 10%, Ga's by 9% and Zn's by 4%. No value here is corrected for that. In five defects' cells with the usual potentials, a cutoff of 600 eV or four k-points moved an element's in r²SCAN by under 1% on average. No larger cell was tried, and no second code has repeated a film.", "lab_check": "Against seven measured couplings of Zn, Ga and O in crystalline oxides and hydroxides, r²SCAN's median miss was 20%, which misses our bar of 15%, LAK's 20% and HSE06's 18%. r²SCAN's were 20 to 26% too small at three Ga, 43% at the one Zn, and up to 17% too large at three O. With semicore potentials, which we tried afterwards, its median miss was 18%. We found none at In or H, or in a film.", "series": "Quadrupole couplings: oxygen vacancies in amorphous InGaZnO₄ of low density (4.75 g/cm³)", "cell": {"name": "cell 7, site 148, from a later search", "atoms_with_no_defect": "In24 Ga24 Zn24 O96", "side_Å": 13.74, "film's_density_g/cm³": 4.75}, "charge": "+2", "metals_about_the_vacant_site_in_the_perfect_film": "Ga2Zn2", "atoms_within_4_Å_of_the_defect_or_described_below,_by_their_numbers_in_this_cell,_xyz_in_Å": "the vacant site: 0.00 0.00 0.00; Ga 24: 0.22 -0.80 -1.46; O 162: -1.41 -0.04 -1.12; O 76: -0.81 -1.05 1.63; Zn 48: -1.95 0.25 0.80; O 151: 1.89 0.31 -1.24; Ga 35: 0.87 -0.76 2.24; O 165: 0.19 -2.56 -0.78; Zn 52: 1.08 2.20 -1.17; O 86: -1.37 2.00 1.37; O 132: 2.19 -1.40 1.13; Ga 31: 0.33 2.44 1.92; O 116: 1.25 1.00 2.68; O 102: 1.46 2.83 0.54; O 78: -0.47 2.27 -2.31; Ga 44: -2.06 1.37 -2.18; In 9: -1.28 -2.96 0.93; O 91: 0.58 -1.04 -3.22; Zn 64: 3.61 0.68 -0.17; Zn 55: 1.73 -3.29 0.98; O 144: -3.73 -0.45 1.03", "about_this_form": ["The film doesn't go back once this defect is undone, so its changes include a lasting rearrangement."], "nuclei": [{"nucleus": "¹⁷O of atom 151", "is": "the most changed O within 4 Å", "neighbours_(and_how_many_O_each_metal_has)": "Ga at 2.01 Å (4 O), Zn at 2.05 Å (4 O), Zn at 2.06 Å (4 O), In at 2.23 Å (6 O)", "from_the_defect_Å": 2.28, "in_the_perfect_film": "Zn at 1.89 Å (4 O), Zn at 1.92 Å (4 O), In at 2.03 Å (6 O)", "moved_from_there_Å": 0.84, "in_the_perfect_film_in_r²SCAN": {"C_Q_MHz": 5.52, "η": 0.41}, "C_Q_MHz": {"r²SCAN": 3.99, "LAK": 3.79, "HSE06": 4.11}, "η": {"r²SCAN": 0.88, "LAK": 0.92, "HSE06": 0.85}}, {"nucleus": "⁶⁷Zn of atom 52", "is": "the most changed metal within 4 Å", "neighbours": "O at 1.86, 1.93, 2.05 and 2.08 Å; nearest metal In at 2.84 Å", "from_the_defect_Å": 2.71, "in_the_perfect_film": "O at 1.91, 1.92, 2.00 and 2.01 Å; nearest metal Ga at 2.98 Å", "moved_from_there_Å": 0.75, "in_the_perfect_film_in_r²SCAN": {"C_Q_MHz": 15.7, "η": 0.22}, "C_Q_MHz": {"r²SCAN": -26.4, "LAK": -26.6, "HSE06": -27.5}, "η": {"r²SCAN": 0.68, "LAK": 0.68, "HSE06": 0.64}}], "other_atoms_within_4_Å": {"columns": "the atom (and its neighbours), its distance from the defect in Å, C_Q in MHz in the perfect film in r²SCAN, the same here in r²SCAN, LAK and HSE06, and η here in r²SCAN", "rows": ["Ga 24 (4 O) 1.68 13.0 15.9 15.9 16.6 0.71", "O 162 (Ga2Zn) 1.80 4.76 4.67 4.32 4.86 0.84", "O 76 (InGaZn, was InGaZn2) 2.11 -2.17 -3.96 -3.78 -4.11 0.95", "Zn 48 (4 O) 2.12 30.7 -9.8 -10.1 -10.3 0.87", "Ga 35 (4 O, was 5 O) 2.52 14.5 -8.3 -8.3 -8.7 0.86", "O 165 (InGa2Zn, was InGa2) 2.68 5.33 5.01 4.69 5.20 0.33", "O 86 (Ga2Zn) 2.78 4.80 5.11 4.66 5.31 0.36", "O 132 (InGaZn) 2.84 4.84 3.98 3.78 4.08 0.78", "Ga 31 (4 O) 3.12 -12.4 -8.7 -8.7 -9.0 0.95", "O 116 (Ga3) 3.12 5.14 4.58 4.34 4.72 0.30", "O 102 (GaZn2) 3.23 5.59 5.27 4.87 5.46 0.14", "O 78 (InGaZn) 3.28 5.40 4.69 4.34 4.85 0.76", "Ga 44 (4 O) 3.30 -18.2 26.4 26.2 27.3 0.64", "In 9 (5 O) 3.36 -408 -416 -411 -442 0.68", "O 91 (In2Ga) 3.44 -5.32 -5.29 -4.91 -5.47 0.61", "Zn 64 (4 O) 3.68 24.3 15.6 16.0 15.9 0.92", "Zn 55 (5 O, was 4 O) 3.85 23.0 -18.7 -18.8 -19.4 0.90", "O 144 (In2Zn2) 3.89 -3.58 -2.59 -2.48 -2.69 0.58"]}, "run_times": ["r²SCAN ground state, with core levels and field gradients, in VASP, 2 runs (167 to 168 atoms): 637 to 931 s each on 16 vCPUs (AMD EPYC).", "LAK ground state, with core levels and field gradients, in VASP (167 atoms): 1,038 s on 16 vCPUs (Intel Xeon).", "HSE06 ground state, with core levels and field gradients, in VASP (167 atoms): 2,446 s on 16 vCPUs (Intel Xeon)."]}